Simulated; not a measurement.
{"step": "Si–N + NH₃ → Si–NH₂ + H–N", "site": "one of the stack's own Si–N bonds", "place": "1.5 Å into the amorphous SiO₂ from interface 1, Si(001) under nitrided SiO₂", "stack": "nitrided SiO₂ on Si(001)", "series": ["the reactions of one bond (at Si131–N141, one of the stack's own Si–N bonds) in a stack of nitrided SiO₂ on Si(001), by the reagent"], "model": "The clean cell has 262 atoms and is 12.2 × 12.2 Å in the plane. It repeats 18 Å of Si and 12 Å of amorphous SiO₂, with no vacuum. In the plane the Si has r²SCAN's lattice constant (a = 5.444 Å). The film is one small, fully bonded network of about 2.3 g/cm³, which stands in for the glass. It has six N atoms near interface 1 and three near interface 2, but its band edges and permittivity are taken as the pure oxide's. The channel's atoms with one, two and three bonds to O or N number 4, 4 and 2 at interface 1, and 4, 6 and 1 at interface 2. The cell is one of 48 networks that were annealed by switching bonds under a model of springs, with five H atoms on chosen sorts of site. The learned potential PET-MAD relaxed the lowest, and r²SCAN chose among eight for a low energy, a clean gap, a small field in the channel and a usual density. The cell was aged until 47 anneals and pushes with PET-MAD proposed nothing that r²SCAN put 0.01 eV lower. r²SCAN then relaxed its atoms and its period. A real interface has many local structures, and this is only one.", "method": "Plane-wave PAW DFT in our DFT code, with waves that fade out about a cutoff of 510 eV and end at 561, the one k-point (¼, ¼, ¼) and 0.01 eV of Gaussian smearing. A model of springs sketched routes for this step, with its possible partners and the sides from which they meet. PET-MAD and another learned potential followed those, and proposed 7 routes. The meta-GGA r²SCAN took a single point at each one's top, and relaxed the ends of each, with all atoms free in a fixed lattice. It ran a climbing-image nudged elastic band of five inner images on 1 of them. The screened hybrid HSE06 then relaxed that route's ends and band again. The values in the double range-separated hybrid HISS are single points on HSE06's structures. The values in r²SCAN+rVV10 and the GGA RPBE are single points on r²SCAN's structures. The periodic images of each stage's fitted dipole are removed by this study's own model of layered dielectrics. Every functional's start, top and end were solved with a search for lower electronic states. This is one step at one site of one model, and another mechanism can be lower. The energies have no vibrations, tunnelling or temperature.", "known_errors": "Against 10 measured activation energies of H₂'s reaction with dangling bonds and of the H's loss, with zero-point terms, HSE06 was 0.35 eV off on average (16% of their size). That missed our marks, but beat predicting no change between like cases. The others' mean misses were: HISS 0.36 eV (17%), r²SCAN 0.39 eV (18%). At the Si and Ge of a channel, its barriers counted from H₂ in the gas were on average 0.33 eV too low (21%), and its energies to free an H atom 0.48 eV too high (18%). Some of the measured barriers count from H₂ dissolved in the oxide, which could move that first error by 0.1 eV (6%) either way. Those are all in Si, SiGe, SiC or SiO₂, and no other material's, passivant's or step's energy was checked. In 162 cases drawn at random, a wider search from another seed found a top over 0.1 eV lower in r²SCAN for 11, by up to 1.05 eV (65% of its barrier). In 124 cases, VASP's r²SCAN barrier on the same structures differed by 0.01 eV on average (0.9%).", "notes": ["In r²SCAN the step between the relaxed ends differs from its name, as N263–H266 is bonded at both ends.", "The two paths differ in whether N263–H266 changes, so some of the functionals' spread may come from that."], "conventions": "The reaction energy is the end's less the start's. Each is this route's own local minimum, with the reactants or the products side by side, and their lowest form can lie well under it. Atoms keep their numbers in the clean stack, but for added ones and the site's own H, which follow those, and z runs across the layers. Each near atom is given in one periodic image, so a bond may cross the cell's edge. An IAO charge is an atom's charge in our DFT code's intrinsic atomic orbitals.", "bonds_in_HSE06": {"broken": ["Si131–N141", "N263–H266"], "formed": ["Si131–N263", "N141–H266"]}, "barrier_eV": {"HSE06": 0.78, "HISS": 0.82, "r²SCAN": 0.73, "r²SCAN+rVV10": 0.73, "RPBE": 0.75}, "reverse_barrier_eV": {"HSE06": 0.33, "HISS": 0.35, "r²SCAN": 0.26, "r²SCAN+rVV10": 0.24, "RPBE": 0.3}, "reaction_energy_eV": {"HSE06": 0.46, "HISS": 0.47, "r²SCAN": 0.48, "r²SCAN+rVV10": 0.49, "RPBE": 0.45}, "eV over the neutral site alone and NH₃ in the gas": {"start": {"HSE06": 1.59, "HISS": 1.55, "r²SCAN": 1.4, "r²SCAN+rVV10": 1.13, "RPBE": 2.24}, "top": {"HSE06": 2.37, "HISS": 2.37, "r²SCAN": 2.13, "r²SCAN+rVV10": 1.87, "RPBE": 2.99}, "end": {"HSE06": 2.05, "HISS": 2.02, "r²SCAN": 1.88, "r²SCAN+rVV10": 1.63, "RPBE": 2.69}}, "agreement_of_the_functionals": {"spread_of_the_barrier": "0.09 eV, or 12% of HSE06's barrier", "all_give_the_reaction_energy_one_sign": true}, "paths": {"HSE06": {"distance_along_it_angstrom": [0.0, 0.85, 1.57, 2.47, 2.84, 3.71, 4.2], "uncorrected_energy_eV": [0.0, 0.08, 0.42, 0.79, 0.77, 0.59, 0.46], "lengths_angstrom": {"Si131–N141": [1.85, 1.89, 2.12, 2.93, 3.12, 3.35, 3.47], "Si131–N263": [2.57, 2.25, 2.01, 1.94, 1.91, 1.81, 1.76], "N141–H266": [2.75, 2.58, 2.31, 2.05, 1.86, 1.29, 1.08], "N263–H266": [1.01, 1.01, 1.01, 1.02, 1.02, 1.21, 1.45]}}, "r²SCAN": {"distance_along_it_angstrom": [0.0, 0.84, 1.69, 2.57, 3.2, 3.72, 4.18], "uncorrected_energy_eV": [0.0, 0.07, 0.5, 0.74, 0.69, 0.58, 0.48], "lengths_angstrom": {"Si131–N141": [1.86, 1.9, 2.27, 3.02, 3.26, 3.35, 3.46], "Si131–N263": [2.58, 2.27, 2.01, 1.94, 1.88, 1.82, 1.76], "N141–H266": [2.76, 2.6, 2.3, 2.04, 1.67, 1.3, 1.09], "N263–H266": [1.01, 1.01, 1.01, 1.02, 1.05, 1.21, 1.44]}}}, "hydrogen's_vibrations_in_r²SCAN": {"moving_atoms_with_all_others_held": ["H266"], "harmonic_modes_per_cm": {"start": [892, 1245, 3444], "top": [974, 1149, 3335], "end": [933, 1532, 2029]}, "note": "The top's unstable mode needs atoms that are held here, so it isn't among these, and the top's zero-point term keeps a mode too many.", "zero_point_energy_to_add_eV": {"barrier": {"H": -0.008, "D": -0.005}, "reverse_barrier": {"H": 0.06, "D": 0.042}, "reaction_energy": {"H": -0.067, "D": -0.048}}}, "rates": {"about": "Estimates as (kT/h) exp(−barrier/kT), with any zero-point term above, and with no entropy or tunnelling. They are for atoms that already lie as at that end, so the supply of a reactant isn't in them. A barrier under 0.15 eV has none, nor has a path with no top between its ends, or an end that is held or that lies over a dip. The isotope ratio is from the harmonic partition functions of the modes above. An error of 0.1 eV is a factor of 18 at 125 °C, and of 6 at 400 °C.", "forward at 125 °C": {"log10_per_second": {"HSE06": 3.1, "HISS": 2.6, "r²SCAN": 3.8, "r²SCAN+rVV10": 3.8, "RPBE": 3.5}, "spread_in_decades": 1.2, "rate_over_that_with_D_for_every_moving_H": 1.1}, "forward at 400 °C": {"log10_per_second": {"HSE06": 7.4, "HISS": 7.1, "r²SCAN": 7.7, "r²SCAN+rVV10": 7.7, "RPBE": 7.6}, "spread_in_decades": 0.6, "rate_over_that_with_D_for_every_moving_H": 1.0}, "reverse at 125 °C": {"log10_per_second": {"HSE06": 8.0, "HISS": 7.7, "r²SCAN": 8.9, "r²SCAN+rVV10": 9.1, "RPBE": 8.4}, "spread_in_decades": 1.4, "rate_over_that_with_D_for_every_moving_H": 0.6}, "reverse at 400 °C": {"log10_per_second": {"HSE06": 10.2, "HISS": 10.1, "r²SCAN": 10.8, "r²SCAN+rVV10": 10.9, "RPBE": 10.5}, "spread_in_decades": 0.8, "rate_over_that_with_D_for_every_moving_H": 0.7}}, "electrons_in_HSE06": {"gap of Si, eV": 1.13, "start": {"iao_charges": {"N263": -0.76, "H264": 0.27, "H265": 0.27, "H266": 0.29, "Si131": 1.26, "N141": -1.08}}, "top": {"iao_charges": {"N263": -0.67, "H264": 0.3, "H265": 0.29, "H266": 0.33, "Si131": 1.26, "N141": -1.2}}, "end": {"iao_charges": {"N263": -0.89, "H264": 0.31, "H265": 0.26, "H266": 0.31, "Si131": 1.27, "N141": -1.11}}}, "ends_in_HSE06": {"start": [{"atom": "N263", "bonds_angstrom": {"H264": 1.008, "H266": 1.009, "H265": 1.01}, "bond_angles_degrees": [105.5, 107.3, 108.1]}, {"atom": "H264", "bonds_angstrom": {"N263": 1.008}}, {"atom": "H265", "bonds_angstrom": {"N263": 1.01}}, {"atom": "H266", "bonds_angstrom": {"N263": 1.009}}, {"atom": "Si131", "bonds_angstrom": {"O189": 1.641, "N140": 1.79, "N141": 1.848, "Si130": 2.445}, "bond_angles_degrees": [101.9, 105.5, 106.2, 107.1, 109.1, 126.3]}, {"atom": "N141", "bonds_angstrom": {"Si165": 1.726, "Si184": 1.779, "Si131": 1.848}, "bond_angles_degrees": [106.1, 120.8, 131.9]}], "end": [{"atom": "N263", "bonds_angstrom": {"H265": 1.008, "H264": 1.014, "Si131": 1.755}, "bond_angles_degrees": [107.8, 110.7, 116.6]}, {"atom": "H264", "bonds_angstrom": {"N263": 1.014}}, {"atom": "H265", "bonds_angstrom": {"N263": 1.008}}, {"atom": "H266", "bonds_angstrom": {"N141": 1.084}}, {"atom": "Si131", "bonds_angstrom": {"O189": 1.644, "N263": 1.755, "N140": 1.758, "Si130": 2.344}, "bond_angles_degrees": [84.8, 93.8, 108.2, 112.2, 127.6, 129.6]}, {"atom": "N141", "bonds_angstrom": {"H266": 1.084, "Si184": 1.68, "Si165": 1.685}, "bond_angles_degrees": [96.4, 97.3, 165.9]}]}, "near_atoms_in_HSE06_angstrom": {"start": {"H266": [0.19, -0.7, -0.53], "N263": [0.1, 0.21, -0.96], "H265": [-0.87, 0.29, -1.24], "H264": [0.66, 0.22, -1.8], "N141": [-0.84, 1.04, 1.34], "O246": [1.13, -0.86, 1.73], "O235": [2.48, -0.59, -0.49], "Si184": [-0.36, -0.41, 2.25], "Si158": [2.33, -0.05, 1.02], "Si131": [0.43, 2.19, 0.66], "O240": [-1.6, -2.11, -0.41], "O189": [1.88, 1.52, 1.04], "Si165": [-2.34, 1.51, 0.63], "Si121": [2.49, -1.53, -1.82], "Si119": [0.42, -1.8, -3.06], "N139": [-1.3, -1.95, 2.31], "Si129": [-1.29, -2.92, -1.86], "Si126": [-2.77, 1.75, -1.74], "Si130": [0.61, 2.94, -1.66], "Si120": [-0.94, 2.05, -3.16], "O227": [-0.18, 0.06, 3.81], "N140": [0.26, 3.74, 1.54], "O230": [-2.62, 3.1, 0.96], "O223": [-3.64, 0.67, 1.1], "Si109": [-0.26, 0.12, -4.37], "Si180": [-4.16, -0.52, 2.04], "O199": [-1.28, 2.92, 3.75], "Si176": [0.02, 3.74, 3.27], "O233": [-3.36, -0.3, 3.43], "Si160": [0.49, 5.3, 0.71], "O195": [1.88, 5.19, -0.12]}, "top, those over 0.1 Å from the start": {"H266": [0.0, 0.0, 0.0], "N263": [0.14, 0.82, -0.59], "H265": [-0.79, 1.0, -0.98], "H264": [0.77, 0.61, -1.35], "N141": [-1.25, 0.65, 1.49], "O246": [1.05, -0.76, 1.83], "O235": [2.35, -0.56, -0.42], "Si184": [-0.51, -0.53, 2.38], "Si158": [2.29, -0.03, 1.11], "Si131": [0.78, 2.41, 0.32], "O240": [-1.51, -2.12, -0.33], "O189": [1.99, 1.59, 1.03], "Si165": [-2.5, 1.4, 0.75], "Si119": [0.4, -1.69, -3.0], "N139": [-1.28, -2.15, 2.42], "Si130": [0.8, 3.22, -1.91], "O227": [-0.29, -0.07, 3.94], "N140": [0.29, 3.71, 1.39], "O223": [-3.96, 0.76, 1.08], "Si109": [-0.25, 0.21, -4.33], "O199": [-1.25, 2.83, 3.66], "Si176": [0.06, 3.61, 3.15]}, "end, those over 0.1 Å from the start": {"H266": [-0.68, 0.57, 0.7], "N263": [0.12, 1.16, -0.35], "H265": [-0.62, 1.33, -1.0], "H264": [0.77, 0.5, -0.77], "N141": [-1.45, 0.4, 1.45], "O246": [1.0, -0.64, 1.87], "O235": [2.24, -0.54, -0.42], "Si184": [-0.57, -0.64, 2.43], "Si158": [2.25, 0.04, 1.11], "Si131": [0.98, 2.57, 0.25], "O240": [-1.55, -2.19, -0.3], "O189": [2.14, 1.68, 1.0], "Si165": [-2.65, 1.3, 0.7], "Si121": [2.41, -1.44, -1.76], "Si119": [0.38, -1.68, -2.98], "N139": [-1.29, -2.25, 2.46], "Si130": [0.88, 3.31, -1.97], "Si120": [-0.88, 2.17, -3.1], "O227": [-0.4, -0.13, 3.97], "N140": [0.4, 3.78, 1.38], "O230": [-2.71, 2.94, 1.01], "O223": [-4.1, 0.7, 1.1], "Si109": [-0.24, 0.23, -4.31], "Si180": [-4.31, -0.6, 2.04], "O199": [-1.18, 2.83, 3.6], "Si176": [0.14, 3.62, 3.13], "O233": [-3.47, -0.39, 3.41], "Si160": [0.54, 5.42, 0.66], "O195": [1.93, 5.4, -0.17]}}, "run_times": ["r²SCAN relaxation in our DFT code (262 atoms): 54 s on 16 vCPUs (AMD EPYC).", "r²SCAN single point with a search for lower states in our DFT code, 4 runs (262 to 266 atoms): 115 to 588 s each on 16 vCPUs (AMD EPYC, Intel Xeon).", "sketches of the reaction's routes from a model of springs: 3 s on 2 vCPUs (AMD EPYC).", "searches for saddles and their ends with a learned potential, and not DFT (266 atoms): 81 s on one shared H100.", "r²SCAN single point in our DFT code, 7 runs (266 atoms): 40 to 147 s each on 16 vCPUs (AMD EPYC, Intel Xeon, Intel Xeon Platinum 8375C).", "r²SCAN relaxation of a reaction's end in our DFT code, 14 runs (266 atoms): 71 to 578 s each on 16 vCPUs (AMD EPYC, AMD EPYC 9755, Intel Xeon).", "search of the reaction's routes with the learned potential PET-MAD (266 atoms): 792 s on 16 vCPUs (AMD EPYC).", "r²SCAN elastic band in our DFT code (266 atoms): 1,758 s on 16 vCPUs (Intel Xeon).", "HSE06 relaxation in our DFT code (262 atoms): 19 s on one H200.", "HSE06 single point with a search for lower states in our DFT code (262 atoms): 33 s on one H200.", "HSE06 relaxation of a reaction's end in our DFT code, 2 runs (266 atoms): 268 to 460 s each on 16 vCPUs (Intel Xeon, Intel Xeon 6975P-C).", "HSE06 elastic band in our DFT code (266 atoms): 2,515 s on 32 vCPUs (Intel Xeon).", "HSE06 single point with a search for lower states in our DFT code, 3 runs (266 atoms): 36 to 40 s each on one H100.", "HISS single point with a search for lower states in our DFT code, 3 runs (266 atoms): 64 to 85 s each on one H100.", "HISS single point with a search for lower states in our DFT code (262 atoms): 62 s on one H200.", "RPBE single point with a search for lower states in our DFT code, 4 runs (262 to 266 atoms): 96 to 348 s each on 16 vCPUs (AMD EPYC, Intel Xeon).", "r²SCAN+rVV10 single point with a search for lower states in our DFT code, 4 runs (262 to 266 atoms): 92 to 497 s each on 16 vCPUs (AMD EPYC, Intel Xeon).", "r²SCAN displacements of hydrogen in our DFT code, 3 runs (266 atoms): 354 to 577 s each on 16 vCPUs (Intel Xeon)."]}